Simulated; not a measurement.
{"subject": "A step of wet etching: the Sn–O bond of Sn(OH)₃–OSn(OH)₃, attacked in water by F⁻, with 1 further water molecule", "context": "The cluster is a free molecule that stands for one site of SnO₂, with no lattice to hold it. A metal starts with at most four neighbours here, fewer than it has in many solids, and so may react far more easily than its film. Its levels include its uptake of water, which is taken to be fast, so they aren't like for like with a nonmetal's. It can take up only the case's own few waters, which it shares with any second metal, so it may still have too few. The etchant is met in ammonium fluoride and buffered HF. Clusters and etchants are crossed systematically, so this needn't be a workable etch, and one step's rate isn't a film's etch rate.", "cluster_smiles": "[OH][Sn]([OH])([OH])[O:2][Sn:1]([OH])([OH])[OH]", "etchant_smiles": "[F-:3]", "numbered_atoms": "1 is the centre, 2 leaves it, and 3 or an atom like it attacks. Protons on N, O, S and halogens are free to move, so the names are of the starting forms.", "total_charge": -1, "method": {"search": "A learned potential (OrbMol-v2), with a correction for the solvent that we fitted to DFT, searched at random for the complexes, intermediates and saddles, with protons passing directly or by way of the other molecules. It kept only paths on which the named etchant breaks the named bond, though a water may bind the centre too, and which leave the cluster's other bonds whole. So an attack by another of the molecules, on another bond or on a capping group may be faster. It also left out structures with a further bridge to a metal, which can be much lower. Most of that search ran on a quicker network that we taught to copy the potential, which then refined the lowest. A second search tried more of the waters on each metal, and other ways of sharing them and their protons, at the minima and saddles of the likelier paths, and a third did so again at those that then seemed to decide the barrier. DFT converged those that seemed clearly lower, and ωB97M-V chose among them. B3LYP-D4 binds each of a metal's ligands about 10 kJ/mol more weakly than ωB97M-V. That, and its liking for H₃O⁺, were then allowed for in choosing those forms, the paths and the side wells. All structures are closed shells, so no path by way of radicals, or of the solid's own electrons and holes, was searched.", "structures_and_vibrations": "B3LYP-D4 in PySCF, in a C-PCM continuum of water with SMD's radii (but at least 2 Å for metals), then converged the lowest candidates, followed each saddle downhill to both its ends by relaxations in short steps, and gave the vibrations, by differences of its forces. Its basis is def2-SVP on H to F, and def2-TZVP on heavier atoms without the main groups' f functions, with diffuse functions on N, chalcogens and halogens. Every structure, vibration and energy here is from DFT or beyond. ", "energies": "Final energies are single points by PySCF, in the def2-TZVPD basis with density fitting, in SMD's continuum of water at 25 °C, with SMD18's radii for Br and I and at least 2 Å for each metal. Elements past Kr have def2's scalar-relativistic core potentials, and there is no other relativity, no spin–orbit coupling and no counterpoise correction. The second continuum is C-PCM, with 1.2 times the van der Waals radii (1.32 Å for H, and at least 2.4 Å for metals) and no surface tensions. The values in a vacuum are on the same structures. There most ions with two or more negative charges don't bind their last electrons, which only the basis holds in. CCSD(T) is a composite estimate of its basis limit in a vacuum, with ωB97M-V's solvation energy added: Hartree–Fock in quadruple zeta, MP2's correlation extrapolated from triple and quadruple zeta (both by PySCF), and Psi4's DLPNO-CCSD(T) less its local MP2 in triple zeta, with its normal cut-offs, but for a tight one on pairs and looser ones on triples. The bases are jun-cc-pV(n+d)Z for H, B to F and Al to Cl, cc-pwCVnZ for the d block, and aug-cc-pwCVnZ less its highest diffuse shell for the heavier p block, with core potentials from Cu on. The d block's outer cores and the heavier p block's d shells are correlated, and other cores are frozen. On 14 small reactions of ours, the local approximation was 0.014 eV (0.6% of their mean size) from canonical CCSD(T) on average, and at most 0.04 eV (3%), and bound every complex a little too weakly.", "charges_and_bond_orders": "Charges, Wiberg's bond orders (both in intrinsic atomic orbitals) and frontier levels are ωB97M-V's in SMD. Atoms are numbered by their lines in that point's own structure, and angles are in degrees.", "free_energies": "A free energy adds to each method's energy the zero-point and thermal terms of a rigid rotor and harmonic oscillator, with Grimme's free-rotor entropy for soft modes, at 1 mol/L. Each state is the lowest arrangement that was found for it, with no symmetry number or entropy of conformers, so values are for one bond. Changes of conformer and of hydrogen bonds, the moves of protons away from an intermediate's centre or within the reactants' and products' complexes, and a metal's uptake of water are all taken to be fast.", "barriers_and_rates": "The barrier is the largest rise in free energy along the path, from the separate reactants, their complex, or any intermediate that is reached before that rise's top. B3LYP-D4, with estimated thermal terms, judges which minima off the path are so reached. But where such a minimum seemed deep enough to raise the barrier, and its way in lay within about 30 kJ/mol of that top, ωB97M-V at 25 °C settles it for all methods. Every method's barrier is along the path that is lowest by ωB97M-V, which needn't be its own lowest. Rates are Eyring's, with no tunnelling or recrossing. The continuum is that of pure water at 25 °C at every temperature, which is a rough stand-in for a hot or concentrated bath, and its own entropy is counted in the energy. Bringing molecules together costs a gas's entropy here, so a barrier from the separate reactants probably grows too fast with temperature, by roughly 15 kJ/mol in 100 K, and these rates give no reliable activation energy."}, "known_errors": "These calculations missed their check against measurements, in every method. On 31 measured rates of molecules in water, ωB97M-V's barriers are 13 kJ/mol (17%) off on average, which is over a hundredfold in rate. It orders 49 of 53 clearly different pairs of molecules' rates rightly, but its differences are about as far off as the measured ones are large. Against 19 etch rates of Si, Ge and their compounds, each taken as one site's barrier, it's 27 kJ/mol (30%) off, and orders only 16 of 21 clear pairs rightly, so it doesn't predict selectivities. Its 22 activation energies are 30 kJ/mol (51%) too low on average. No molecule tested an oxidation, fluoride's attack on Si, or any bond of Si or Ge but Si–O, and nothing tested HfO₂, ZrO₂, a low-k film or any III–V compound but AlN. For metals, ωB97M-V's barriers are 15 kJ/mol (29%) too low on average for eight exchanges on dissolved Al and Ga. Against nine etch rates of metals' oxides they are 44 (54%) too low, and order only 8 of 14 clear pairs rightly. The continuum alone hydrates a small ion too weakly, so with few waters the separate reactants lie too high, by tens of kJ/mol where there are none, and the levels above them are too low. The barrier can still be much higher, with so little water to carry a proton or hydrate the group that leaves. In our own tests, three new searches in place of the one, with an earlier and less thorough way of following them up, moved 102 barriers by 4 kJ/mol (6%) on average, 13 of them by over 10, and by at most 26. Converging and vibrating the structures again in a triple-zeta basis on every atom moved 21 smaller cases' barriers by 1.2 kJ/mol (1.4%) on average, and by at most 4. The forces leave out the grid's response. Adding it, on a finer grid, moved 34 structures' free energies by 0.3 kJ/mol on average (0.4% of a typical barrier), and by at most 3.", "separate_reactants": {"about": "The zero of every level is the cluster alone at 1 mol/L, and the etchant together with its waters at 1 mol/L, each in the continuum. Its metal has taken up no more water there, so the other levels include any that it then binds.", "cluster": {"centre": "Sn6", "centre's_charge": 2.04, "centre's_neighbours": [{"atoms": "Sn6–O5", "group": "O(Sn), which leaves", "length_ang": 1.967, "bond_order": 0.71, "charge": -1.03, "hydrogen_bonds_accepted": 0}, {"atoms": "Sn6–O7", "group": "OH", "length_ang": 1.975, "bond_order": 0.72, "charge": -0.91, "hydrogen_bonds_accepted": 0, "angle_from_the_leaving_atom": 105}, {"atoms": "Sn6–O8", "group": "OH", "length_ang": 1.995, "bond_order": 0.66, "charge": -0.9, "hydrogen_bonds_accepted": 1, "angle_from_the_leaving_atom": 103}, {"atoms": "Sn6–O9", "group": "OH", "length_ang": 1.979, "bond_order": 0.71, "charge": -0.91, "hydrogen_bonds_accepted": 0, "angle_from_the_leaving_atom": 114}], "highest_filled_eV": -11.376, "lowest_empty_eV": -0.592}, "etchant_with_its_waters": {"molecules": "F⁻ + H₂O", "highest_filled_eV": -10.599}}, "mechanism": "binding first: the metal takes a new group, beside its waters or in place of one, and the bond breaks afterwards", "lowest_path_found": [{"point": "the reactants' complex", "molecules": "Sn₂H₇O₈⁻ + HF", "free_energy_at_25_C_kJ_per_mol": {"ωB97M-V": -50.4, "PBE0-D3(BJ)": -47.8, "r²SCAN-D4": -62.9, "LC-ωPBE-D3(BJ)": -43.7, "ωB97M-V in C-PCM": -69.2}, "energy_without_thermal_terms_by_ωB97M-V_kJ_per_mol": -104.7, "centre": "Sn6", "centre's_charge": 1.98, "centre's_neighbours": [{"atoms": "Sn6–O5", "group": "O(Sn), which leaves", "length_ang": 1.957, "bond_order": 0.75, "charge": -1.05, "hydrogen_bonds_accepted": 0}, {"atoms": "Sn6–O7", "group": "OH", "length_ang": 1.99, "bond_order": 0.69, "charge": -0.95, "hydrogen_bonds_accepted": 0, "angle_from_the_leaving_atom": 109}, {"atoms": "Sn6–O8", "group": "OH", "length_ang": 1.983, "bond_order": 0.7, "charge": -0.95, "hydrogen_bonds_accepted": 0, "angle_from_the_leaving_atom": 112}, {"atoms": "Sn6–O9", "group": "OH", "length_ang": 1.987, "bond_order": 0.69, "charge": -0.93, "hydrogen_bonds_accepted": 0, "angle_from_the_leaving_atom": 114}]}, {"point": "saddle 1", "what": "Between the two ends of its descents, Sn6–F10 forms and H19 moves from F10 to O11.", "unstable_mode_per_cm": "69i", "that_mode_mostly_changes": ["Sn6–F10"], "free_energy_at_25_C_kJ_per_mol": {"ωB97M-V": -52.9, "PBE0-D3(BJ)": -46.2, "r²SCAN-D4": -66.0, "LC-ωPBE-D3(BJ)": -44.3, "ωB97M-V in C-PCM": -73.3}, "energy_without_thermal_terms_by_ωB97M-V_kJ_per_mol": -106.4, "note": "By ωB97M-V, with the thermal terms, it lies under a neighbouring minimum, and so is no barrier from that side.", "centre": "Sn6", "centre's_charge": 1.96, "centre's_neighbours": [{"atoms": "Sn6–O5", "group": "O(Sn), which leaves", "length_ang": 1.958, "bond_order": 0.75, "charge": -1.05, "hydrogen_bonds_accepted": 0}, {"atoms": "Sn6–O7", "group": "OH", "length_ang": 1.998, "bond_order": 0.66, "charge": -0.94, "hydrogen_bonds_accepted": 0, "angle_from_the_leaving_atom": 109}, {"atoms": "Sn6–O8", "group": "OH", "length_ang": 1.983, "bond_order": 0.7, "charge": -0.93, "hydrogen_bonds_accepted": 0, "angle_from_the_leaving_atom": 119}, {"atoms": "Sn6–O9", "group": "OH", "length_ang": 1.991, "bond_order": 0.68, "charge": -0.95, "hydrogen_bonds_accepted": 0, "angle_from_the_leaving_atom": 110}, {"atoms": "Sn6–F10", "group": "FH", "length_ang": 2.885, "bond_order": 0.07, "charge": -0.6, "hydrogen_bonds_accepted": 0, "angle_from_the_leaving_atom": 80}], "other_changing_bonds": [{"atoms": "F10–H19", "length_ang": 1.08, "bond_order": 0.47}, {"atoms": "O11–H19", "length_ang": 1.283, "bond_order": 0.35}]}, {"point": "intermediate 1", "what": "an intermediate with the bond whole, and a new group other than water on the metal", "molecules": "Sn₂H₈O₈F⁻", "free_energy_at_25_C_kJ_per_mol": {"ωB97M-V": -96.2, "PBE0-D3(BJ)": -84.0, "r²SCAN-D4": -106.8, "LC-ωPBE-D3(BJ)": -88.4, "ωB97M-V in C-PCM": -114.6}, "energy_without_thermal_terms_by_ωB97M-V_kJ_per_mol": -156.6, "centre": "Sn6", "centre's_charge": 2.0, "centre's_neighbours": [{"atoms": "Sn6–O5", "group": "O(Sn), which leaves", "length_ang": 1.987, "bond_order": 0.65, "charge": -1.05, "hydrogen_bonds_accepted": 0}, {"atoms": "Sn6–O7", "group": "OH", "length_ang": 2.01, "bond_order": 0.64, "charge": -0.95, "hydrogen_bonds_accepted": 0, "angle_from_the_leaving_atom": 120}, {"atoms": "Sn6–O8", "group": "OH", "length_ang": 2.085, "bond_order": 0.49, "charge": -0.9, "hydrogen_bonds_accepted": 1, "angle_from_the_leaving_atom": 97}, {"atoms": "Sn6–O9", "group": "OH", "length_ang": 2.008, "bond_order": 0.64, "charge": -0.95, "hydrogen_bonds_accepted": 0, "angle_from_the_leaving_atom": 115}, {"atoms": "Sn6–F10", "group": "F", "length_ang": 2.038, "bond_order": 0.44, "charge": -0.7, "hydrogen_bonds_accepted": 0, "angle_from_the_leaving_atom": 89}]}, {"point": "saddle 2", "what": "Between the two ends of its descents, H19 moves from O11 to O5.", "unstable_mode_per_cm": "1314i", "that_mode_mostly_changes": ["O11–H19", "O5–H19"], "free_energy_at_25_C_kJ_per_mol": {"ωB97M-V": -45.8, "PBE0-D3(BJ)": -39.7, "r²SCAN-D4": -63.6, "LC-ωPBE-D3(BJ)": -40.5, "ωB97M-V in C-PCM": -65.4}, "energy_without_thermal_terms_by_ωB97M-V_kJ_per_mol": -97.6, "centre": "Sn6", "centre's_charge": 2.01, "centre's_neighbours": [{"atoms": "Sn6–O5", "group": "OH(Sn), which leaves", "length_ang": 2.07, "bond_order": 0.48, "charge": -0.96, "hydrogen_bonds_accepted": 0}, {"atoms": "Sn6–O7", "group": "OH", "length_ang": 2.002, "bond_order": 0.65, "charge": -0.94, "hydrogen_bonds_accepted": 0, "angle_from_the_leaving_atom": 92}, {"atoms": "Sn6–O8", "group": "OH", "length_ang": 2.005, "bond_order": 0.64, "charge": -0.94, "hydrogen_bonds_accepted": 0, "angle_from_the_leaving_atom": 94}, {"atoms": "Sn6–O9", "group": "OH", "length_ang": 2.013, "bond_order": 0.61, "charge": -0.91, "hydrogen_bonds_accepted": 1, "angle_from_the_leaving_atom": 88}, {"atoms": "Sn6–F10", "group": "F", "length_ang": 2.026, "bond_order": 0.45, "charge": -0.69, "hydrogen_bonds_accepted": 0, "angle_from_the_leaving_atom": 178}], "other_changing_bonds": [{"atoms": "O5–H19", "length_ang": 1.214, "bond_order": 0.42}, {"atoms": "O11–H19", "length_ang": 1.239, "bond_order": 0.41}]}, {"point": "intermediate 2", "what": "an intermediate with the bond whole, and a new group other than water on the metal", "molecules": "Sn₂H₈O₈F⁻", "free_energy_at_25_C_kJ_per_mol": {"ωB97M-V": -115.6, "PBE0-D3(BJ)": -100.9, "r²SCAN-D4": -122.3, "LC-ωPBE-D3(BJ)": -106.0, "ωB97M-V in C-PCM": -136.4}, "energy_without_thermal_terms_by_ωB97M-V_kJ_per_mol": -179.3, "centre": "Sn6", "centre's_charge": 2.02, "centre's_neighbours": [{"atoms": "Sn6–O5", "group": "OH(Sn), which leaves", "length_ang": 2.129, "bond_order": 0.41, "charge": -0.87, "hydrogen_bonds_accepted": 0}, {"atoms": "Sn6–O7", "group": "OH", "length_ang": 1.996, "bond_order": 0.66, "charge": -0.94, "hydrogen_bonds_accepted": 0, "angle_from_the_leaving_atom": 87}, {"atoms": "Sn6–O8", "group": "OH", "length_ang": 2.009, "bond_order": 0.62, "charge": -0.91, "hydrogen_bonds_accepted": 1, "angle_from_the_leaving_atom": 87}, {"atoms": "Sn6–O9", "group": "OH", "length_ang": 1.985, "bond_order": 0.69, "charge": -0.96, "hydrogen_bonds_accepted": 0, "angle_from_the_leaving_atom": 91}, {"atoms": "Sn6–F10", "group": "F", "length_ang": 2.025, "bond_order": 0.46, "charge": -0.69, "hydrogen_bonds_accepted": 0, "angle_from_the_leaving_atom": 179}]}, {"point": "saddle 3", "what": "Between the two ends of its descents, Sn6–O5 breaks.", "unstable_mode_per_cm": "56i", "that_mode_mostly_changes": ["O5–Sn6"], "free_energy_at_25_C_kJ_per_mol": {"ωB97M-V": -44.9, "PBE0-D3(BJ)": -39.5, "r²SCAN-D4": -57.1, "LC-ωPBE-D3(BJ)": -36.0, "ωB97M-V in C-PCM": -60.9}, "energy_without_thermal_terms_by_ωB97M-V_kJ_per_mol": -109.2, "centre": "Sn6", "centre's_charge": 2.04, "centre's_neighbours": [{"atoms": "Sn6–O5", "group": "OH(Sn), which leaves", "length_ang": 3.309, "bond_order": 0.03, "charge": -0.92, "hydrogen_bonds_accepted": 1}, {"atoms": "Sn6–O7", "group": "OH", "length_ang": 1.967, "bond_order": 0.73, "charge": -0.94, "hydrogen_bonds_accepted": 0, "angle_from_the_leaving_atom": 78}, {"atoms": "Sn6–O8", "group": "OH", "length_ang": 1.97, "bond_order": 0.73, "charge": -0.94, "hydrogen_bonds_accepted": 0, "angle_from_the_leaving_atom": 96}, {"atoms": "Sn6–O9", "group": "OH", "length_ang": 1.979, "bond_order": 0.7, "charge": -0.93, "hydrogen_bonds_accepted": 0, "angle_from_the_leaving_atom": 58}, {"atoms": "Sn6–F10", "group": "F", "length_ang": 1.959, "bond_order": 0.56, "charge": -0.64, "hydrogen_bonds_accepted": 0, "angle_from_the_leaving_atom": 156}]}, {"point": "the products' complex", "molecules": "SnH₅O₅⁻ + SnH₃O₃F", "free_energy_at_25_C_kJ_per_mol": {"ωB97M-V": -48.2, "PBE0-D3(BJ)": -44.8, "r²SCAN-D4": -61.1, "LC-ωPBE-D3(BJ)": -39.8, "ωB97M-V in C-PCM": -63.8}, "energy_without_thermal_terms_by_ωB97M-V_kJ_per_mol": -109.1, "centre": "Sn6", "centre's_charge": 2.05, "centre's_neighbours": [{"atoms": "Sn6–O5", "group": "OH(Sn), which leaves", "length_ang": 3.552, "bond_order": 0, "charge": -0.91, "hydrogen_bonds_accepted": 1}, {"atoms": "Sn6–O7", "group": "OH", "length_ang": 1.971, "bond_order": 0.72, "charge": -0.95, "hydrogen_bonds_accepted": 0}, {"atoms": "Sn6–O8", "group": "OH", "length_ang": 1.972, "bond_order": 0.72, "charge": -0.94, "hydrogen_bonds_accepted": 0}, {"atoms": "Sn6–O9", "group": "OH", "length_ang": 1.973, "bond_order": 0.72, "charge": -0.94, "hydrogen_bonds_accepted": 0}, {"atoms": "Sn6–F10", "group": "F", "length_ang": 1.955, "bond_order": 0.56, "charge": -0.63, "hydrogen_bonds_accepted": 0}]}], "barrier": {"at_25_C_kJ_per_mol": {"ωB97M-V": 70.7, "PBE0-D3(BJ)": 61.3, "r²SCAN-D4": 65.2, "LC-ωPBE-D3(BJ)": 70.0, "ωB97M-V in C-PCM": 75.5}, "range_over_the_methods_kJ_per_mol": 14.2, "that_range_as_percent_of_ωB97M-V's_barrier": 20, "by_ωB97M-V_it_runs": "from intermediate 2 to saddle 3", "its_parts_by_ωB97M-V_kJ_per_mol": {"energy_in_a_vacuum": 52.8, "the_continuum": 17.3, "zero_point_energy": -1.4, "thermal_enthalpy": -2.9, "minus_T_times_entropy": 4.9}, "the_same_rise_by_the_structures'_B3LYP-D4_kJ_per_mol": 62.0}, "rates": [{"celsius": 25, "barrier_by_ωB97M-V_kJ_per_mol": 70.7, "log10_of_the_rate_per_second_with_1_mol_per_L_of_etchant": {"ωB97M-V": 0.4, "PBE0-D3(BJ)": 2.0, "r²SCAN-D4": 1.4, "LC-ωPBE-D3(BJ)": 0.5, "ωB97M-V in C-PCM": -0.4}}, {"celsius": 80, "barrier_by_ωB97M-V_kJ_per_mol": 71.7, "log10_of_the_rate_per_second_with_1_mol_per_L_of_etchant": {"ωB97M-V": 2.3, "PBE0-D3(BJ)": 3.6, "r²SCAN-D4": 3.1, "LC-ωPBE-D3(BJ)": 2.4, "ωB97M-V in C-PCM": 1.6}}], "net_reaction": {"about": "That bond's reaction with the neutral reagent, between separate molecules in the continuum with no explicit water, each at 1 mol/L but for water, which is pure. Against eight measured equilibria, ωB97M-V's net reactions are 28 kJ/mol (109%) too favourable for the four in which HF replaces a borate's OH, and 6 (47%) off on average for the rest. Against the NBS tables (Wagman et al., J. Phys. Chem. Ref. Data 11, Suppl. 2, 1982), ωB97M-V in SMD hydrates a lone HF 14 kJ/mol (43%) too weakly, and a water 4 kJ/mol (16%) too strongly, which by itself makes the side with HF too high.", "smiles": "F + [OH][Sn]([OH])([OH])[O][Sn]([OH])([OH])[OH] >> [OH][Sn]([OH])([OH])[F] + [OH][Sn]([OH])([OH])[OH]", "free_energy_at_25_C_kJ_per_mol": {"ωB97M-V": -36.4, "PBE0-D3(BJ)": -34.4, "r²SCAN-D4": -37.4, "LC-ωPBE-D3(BJ)": -36.9, "CCSD(T)": -28.8, "ωB97M-V in C-PCM": -29.8}, "energy_without_thermal_terms_by_ωB97M-V_kJ_per_mol": -13.9}, "other_saddles_or_held_points": {"about": "These are the structures' own B3LYP-D4 energies, with no thermal terms, above the reactants' complex. None is on the paths above.", "list": [{"between": ["the reactants' complex", "intermediate 2"], "is_a_saddle": true, "energy_kJ_per_mol": 22.3, "changing_bonds_ang": ["Sn–F 3.05"]}]}, "starts_in_the_search": 10579, "series": ["M(OH)₃–OM(OH)₃, in which what changes is the element M", "Sn(OH)₃ bound to a metal through O, in which what changes is the group that leaves", "Sn(OH)₃–OSn(OH)₃ with each etchant"], "structures_ang": {"the separate cluster": ["O -0.421 2.334 -2.634", "Sn 0.180 0.632 -1.827", "O -1.184 -0.805 -1.900", "O 1.748 0.266 -2.974", "O 0.705 0.895 0.064", "Sn 0.072 -0.106 1.635", "O -0.636 1.274 2.857", "O -1.339 -1.302 0.886", "O 1.493 -1.067 2.622", "H -1.204 2.687 -2.177", "H -1.347 -1.128 -0.982", "H 2.152 -0.593 -2.761", "H -0.697 0.946 3.771", "H -1.331 -2.187 1.290", "H 1.810 -1.846 2.132"], "the reactants' complex": ["O 2.117 -2.155 -1.497", "Sn 0.576 -1.316 -0.450", "O -0.114 -3.134 0.073", "O 0.060 -0.275 -2.111", "O -0.950 -0.435 0.581", "Sn -1.635 1.387 0.382", "O -1.324 2.005 -1.483", "O -0.848 2.627 1.714", "O -3.561 1.565 0.839", "F 1.698 1.627 2.015", "O 1.902 -0.447 0.870", "H 2.516 -2.885 -0.999", "H -0.904 -3.038 0.629", "H 0.703 -0.409 -2.825", "H -0.794 1.282 -1.905", "H 0.081 2.353 1.886", "H -4.126 1.139 0.173", "H 2.825 -0.602 0.611", "H 1.778 0.712 1.497"], "saddle 1": ["O 2.357 -1.974 -1.502", "Sn 0.762 -1.296 -0.430", "O 0.277 -3.172 0.113", "O -0.156 -0.379 -1.988", "O -0.625 -0.561 0.877", "Sn -1.526 1.176 0.796", "O -3.478 0.905 1.121", "O -1.268 2.452 2.292", "O -1.292 1.962 -1.018", "F 1.211 2.048 1.071", "O 2.119 -0.068 0.549", "H 2.132 -2.799 -1.961", "H -0.501 -3.153 0.694", "H 0.385 -0.442 -2.792", "H -3.870 0.312 0.459", "H -0.319 2.668 2.324", "H -0.862 1.250 -1.553", "H 2.986 -0.028 0.113", "H 1.670 1.099 0.834"], "intermediate 1": ["O 2.342 -0.253 2.373", "Sn 1.249 0.695 0.989", "O 0.087 2.245 1.512", "O 2.856 1.746 0.308", "O 0.813 -0.194 -0.723", "Sn -0.876 -0.797 -1.579", "O -2.111 0.553 -2.410", "O -2.052 -0.740 0.141", "O -1.096 -2.789 -1.695", "F 0.105 -0.929 -3.360", "O -0.385 -0.431 2.019", "H 3.279 -0.020 2.270", "H 0.501 3.072 1.218", "H 2.682 2.099 -0.579", "H -1.833 0.741 -3.320", "H -2.681 -0.001 0.117", "H -1.637 -3.100 -0.951", "H -0.104 -1.305 2.338", "H -1.140 -0.593 1.331"], "saddle 2": ["O 1.878 1.513 2.450", "Sn 0.962 0.114 1.361", "O 0.652 -1.644 2.256", "O 2.459 -0.463 0.157", "O -0.353 0.693 -0.113", "Sn -0.903 -0.293 -1.848", "O -1.950 1.283 -2.503", "O -1.832 -1.779 -0.875", "O 1.056 -0.483 -2.271", "F -1.387 -1.224 -3.582", "O -1.005 0.862 2.105", "H 2.814 1.577 2.197", "H -0.088 -1.583 2.882", "H 2.100 -0.534 -0.759", "H -1.889 2.009 -1.861", "H -1.715 -1.667 0.083", "H 1.202 -1.058 -3.039", "H -0.970 1.752 2.493", "H -1.030 0.925 0.867"], "intermediate 2": ["O 0.493 2.682 1.518", "Sn 0.786 1.568 -0.123", "O 2.214 0.172 -0.215", "O -0.659 1.461 -1.530", "O -0.534 0.176 0.890", "Sn -1.060 -1.791 0.269", "O -2.203 -1.890 1.902", "O 0.893 -2.233 0.428", "O -1.716 -1.096 -1.471", "F -1.553 -3.677 -0.279", "O 1.903 3.026 -1.006", "H 1.000 3.508 1.453", "H 1.849 -0.714 0.013", "H -0.384 1.905 -2.348", "H -2.599 -2.774 1.979", "H 1.101 -3.104 0.052", "H -1.409 -0.164 -1.592", "H -0.474 0.256 1.856", "H 2.354 2.690 -1.796"], "saddle 3": ["O -1.890 2.243 -1.845", "Sn -0.512 1.204 -0.805", "O 0.758 2.810 -0.880", "O 0.770 -0.024 -1.804", "O -0.330 1.090 1.220", "Sn 0.761 -2.028 1.398", "O -1.168 -2.272 1.096", "O 1.832 -1.981 -0.255", "O 1.267 -0.650 2.724", "F 1.342 -3.676 2.284", "O -1.857 -0.357 -0.634", "H -1.537 3.114 -2.089", "H 1.523 2.672 -0.300", "H 1.516 0.492 -2.152", "H -1.468 -1.586 0.423", "H 1.464 -1.275 -0.861", "H 0.851 0.176 2.379", "H -1.138 0.706 1.598", "H -2.182 -0.658 -1.496"], "the products' complex": ["O -1.521 -0.997 0.025", "Sn -0.145 -0.524 -1.401", "O 1.732 -0.161 -0.701", "O -0.746 -0.255 -3.308", "O -0.491 1.479 -1.057", "Sn 0.264 1.191 2.402", "O -0.119 2.758 1.268", "O -1.241 -0.074 2.557", "O 1.984 0.330 1.965", "F 0.497 1.881 4.216", "O 0.277 -2.487 -1.843", "H -1.655 -1.959 0.051", "H 2.305 -0.918 -0.903", "H -0.713 -1.098 -3.789", "H -0.270 2.376 0.351", "H -1.399 -0.455 1.646", "H 1.964 0.123 0.988", "H -1.362 1.736 -1.398", "H 0.639 -2.945 -1.068"]}, "run_times": ["search by a learned potential (OrbMol-v2) plus a model of solvation, 5 runs (4 to 19 atoms): 24 to 1,341 s each on 16 vCPUs (AMD EPYC, Intel Xeon).", "convergence of saddles, with the descents to their ends, by B3LYP-D4 in C-PCM water, in PySCF, 4 runs (19 atoms): 465 to 746 s each on 8 vCPUs (AMD EPYC, Intel Xeon).", "relaxation of the lowest candidates by B3LYP-D4 in C-PCM water, in PySCF, 5 runs (15 to 19 atoms): 288 to 383 s each on 8 vCPUs (AMD EPYC, Intel Xeon).", "vibrations by B3LYP-D4 in C-PCM water, in PySCF, 8 runs (15 to 19 atoms): 254 to 662 s each on 16 vCPUs (AMD EPYC, Intel Xeon).", "def2-TZVPD single points in PySCF, in four functionals in SMD water, and in ωB97M-V also in C-PCM and a vacuum, 12 runs (2 to 19 atoms): 11 to 922 s each on 4 vCPUs (AMD EPYC, Intel Xeon).", "search by a learned potential (OrbMol-v2) plus a model of solvation, 4 runs (2 to 9 atoms): 11 to 213 s each on 4 vCPUs (AMD EPYC).", "relaxation of the lowest candidates by B3LYP-D4 in C-PCM water, in PySCF, 4 runs (2 to 9 atoms): 12 to 130 s each on 4 vCPUs (AMD EPYC).", "vibrations by B3LYP-D4 in C-PCM water, in PySCF, 4 runs (2 to 9 atoms): 7 to 149 s each on 4 vCPUs (AMD EPYC, Intel Xeon)."]}